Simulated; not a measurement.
{"formula": "Sr3(BH4)3(BO3)", "space_group": "Cmc2_1", "property": "band gap", "method": {"name": "HSE06, without phonons or spin–orbit coupling, but for the values that name the coupling", "program": "dft"}, "structure": {"cell": {"a": 9.384, "b": 8.397, "c": 12.416}, "sites": [["Sr", "4a", 0, 0.0679, 0], ["Sr", "8b", 0.2331, 0.2225, 0.2673], ["H", "4a", 0, 0.3632, 0.7953], ["H", "4a", 0, 0.407, 0.3294], ["H", "8b", 0.1041, 0.4868, 0.1979], ["H", "8b", 0.1249, 0.2325, 0.4575], ["H", "8b", 0.1682, 0.3279, 0.9771], ["H", "8b", 0.1904, 0.1249, 0.5912], ["H", "8b", 0.2403, 0.3518, 0.5608], ["B", "4a", 0, 0.0022, 0.2747], ["B", "4a", 0, 0.4971, 0.7556], ["B", "8b", 0.2233, 0.2205, 0.521], ["O", "4a", 0, 0.1159, 0.1943], ["O", "8b", 0.127, 0.0452, 0.8204]], "relaxed_in": "r²SCAN", "starting_structure": "a guess, made by putting other elements into another crystal's structure, and relaxing or resizing it with learned potentials"}, "values": {"band_gap_eV": 6.05, "gap_type": "direct", "valence_top_at": "Γ", "conduction_bottom_at": "Γ", "least_direct_gap_eV": 6.05, "band_gap_with_spin_orbit_eV": 6.05}, "ground_state": {"method": "r²SCAN", "program": "dft", "energy_above_hull_meV_per_atom": 0, "band_gap_eV": 4.93, "magnetic_order": "none"}, "notes_on_the_results": {"notes": ["Spin–orbit coupling doesn't change the gap in r²SCAN on this structure, and so is taken not to change HSE06's."], "on_the_method": {"known_error": "In our tests on 19 crystals other than halides to which it gave over 6 eV, HSE06 missed the measured gap, mostly an edge of absorption, by 0.65 eV on average, and was usually too narrow."}}, "run_times": {"this_property": ["HSE06 single point with band energies (44 atoms, 16 k-points, bands at 3 k-points): 44 s on 16 vCPUs (Intel Xeon).", "r²SCAN+SOC single point with band energies (44 atoms, 18 k-points, with a search for the band edges over many further k-points): 2.8 min on 16 vCPUs (Intel Xeon).", "Together these used 57 vCPU-minutes.", "Of these, the runs added for a study of the band edges with spin–orbit coupling (methods run: r²SCAN+SOC) used 45 vCPU-minutes.", "A calculation may also rest on runs that weren't added for it."]}}